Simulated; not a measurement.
{"formula": "CsLuGeSe3", "space_group": "P2_1/m", "property": "band gap", "method": {"name": "HSE06, without phonons or spin–orbit coupling, but for the values that name the coupling", "program": "dft", "known_error": "In our tests on 150 semiconductors to which it gave 1 to 4 eV, HSE06 missed the measured gap by 0.3 eV on average, and was up to about 1 eV too narrow in ionic ones."}, "notes": ["HSE06's band edges were sought on its k-mesh, at points where the ground state's bands lie at or near their edges, and where its own levels pointed to a narrower gap. So a place that symmetry doesn't fix is usually taken from those bands, and is only rough.", "Coordinates of k are in the reciprocal axes of the conventional cell."], "values": {"band_gap_eV": 1.54, "gap_type": "indirect", "valence_top_at": "near k = (0.04, 0.09, −0.05)", "conduction_bottom_at": "Γ", "least_direct_gap_eV": 1.61, "least_direct_gap_at": "Γ", "band_gap_with_spin_orbit_eV": 1.52}, "structure": {"cell": {"a": 9.043, "b": 3.983, "c": 11.304, "beta": 113.27}, "sites": [["Cs", "2e", 0.228, 0.25, 0.2746], ["Lu", "2e", 0.6283, 0.25, 0.1552], ["Ge", "2e", 0.1262, 0.25, 0.5576], ["Se", "2e", 0.1303, 0.25, 0.7748], ["Se", "2e", 0.6031, 0.25, 0.9036], ["Se", "2e", 0.6736, 0.25, 0.4181]], "relaxed_in": "r²SCAN+rVV10", "starting_structure": "a calculated one from the Open Quantum Materials Database"}, "ground_state": {"method": "r²SCAN+rVV10", "program": "dft", "energy_above_hull_meV_per_atom": 15, "band_gap_eV": 1.2, "magnetic_order": "none"}, "notes_on_the_results": {"notes": ["At their nearest, the two edges' k-points lie 0.15 Å⁻¹ apart.", "The gap with spin–orbit coupling is HSE06's, less the 0.02 eV that the coupling takes from the gap in r²SCAN on this structure."]}, "run_times": {"this_property": ["HSE06 single point with band energies (12 atoms, 48 k-points, bands at 3 k-points): 38 s on 32 vCPUs (Intel Xeon).", "r²SCAN single point, 2 runs (12 atoms): 16 s (30 k-points) and 37 s (120 k-points) on 4 vCPUs (Intel Xeon).", "r²SCAN single point with band energies (12 atoms, 30 k-points, bands at 69 k-points): 34 s on 16 vCPUs (Intel Xeon).", "r²SCAN single point with band energies, 2 runs (12 atoms, 30 k-points): 24 s (bands at 40 k-points) and 25 s (bands at 30 k-points) on 4 vCPUs (Intel Xeon).", "r²SCAN+SOC single point with band energies (12 atoms, 30 k-points, with a search for the band edges over many further k-points): 22 s on 16 vCPUs (AMD EPYC).", "Together these used 42 vCPU-minutes.", "Of these, the runs added for a study of the band edges with spin–orbit coupling (methods run: r²SCAN, r²SCAN+SOC) used 22 vCPU-minutes.", "A calculation may also rest on runs that weren't added for it."]}}